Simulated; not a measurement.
{"formula": "Sr2IrCu3Ge4", "space_group": "P-4m2", "property": "Mössbauer parameters", "of": {"nucleus": "193Ir"}, "method": {"name": "r²SCAN", "program": "dft", "known_error": "These runs use's own PAW data, which differ from the ground state's."}, "notes": ["Spin–orbit coupling is left out, which can move the gradients at and beside Ir. In our tests it moved some heavy elements' by next to nothing, and Bi's in Bi₂Se₃ by over half."], "values": {"sites": {"Ir": {"isomer_shift_mm_per_s": 0.17, "quadrupole_splitting_mm_per_s": -0.94, "Vzz_1e21_V_per_m2": -6.08, "asymmetry": 0, "Vzz_axis": "along c"}}}, "structure": {"cell": {"a": 4.245, "c": 10.289}, "sites": [["Sr", "2g", 0, 0.5, 0.2526], ["Ir", "1a", 0, 0, 0], ["Cu", "1b", 0.5, 0.5, 0], ["Cu", "2g", 0, 0.5, 0.6292], ["Ge", "1c", 0.5, 0.5, 0.5], ["Ge", "1d", 0, 0, 0.5], ["Ge", "2g", 0, 0.5, 0.8747]], "relaxed_in": "r²SCAN", "starting_structure": "a calculated one from the Alexandria database"}, "ground_state": {"method": "r²SCAN", "program": "dft", "energy_above_hull_meV_per_atom": 67, "magnetic_order": "none"}, "notes_on_the_results": {"notes": ["The parameters are for atoms at rest. Velocities are for the γ ray of 73 keV. The splitting has the sign of eQVzz, for the ground level's tabulated quadrupole moment Q of +751 mb (Stone, IAEA, INDC(NDS)-0833, 2021).", "At Ir, a coarser mesh of k-points changes the quadrupole splitting by 0.06 mm/s.", "By Löwdin's projections in the DFT code, Ir's d orbitals hold 8.11 electrons, and dxy + dx²−y² − (dxz + dyz)/2 − dz² is −0.18, with z along the axis of Vzz. These counts move charge from anions to cations, so they compare only between sites with like neighbours, and to about 0.03 electron. A positive imbalance makes Vzz more positive, but uneven p orbitals, which aren't counted, often outweigh it.", "The isomer shift is against Ir metal, from the density at the nucleus by a straight line that is fitted to the measured shifts of 7 sites. So few sites make the known error itself unsure, and five of them are complex ions, which we calculated in salts of our own choice."]}, "run_times": {"this_property": ["r²SCAN single point with electric field gradients (10 atoms, 2,250 k-points): 2.7 min on 4 vCPUs (Intel Xeon).", "r²SCAN single point with electric field gradients on a coarser k-mesh as a check (10 atoms, 968 k-points): 52 s on 4 vCPUs (Intel Xeon).", "r²SCAN single point (10 atoms, 486 k-points): 60 s on 4 vCPUs (AMD EPYC).", "Together these used 18 vCPU-minutes."]}}